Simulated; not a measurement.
{"formula": "La3ZnGa3Ge2", "space_group": "P-62m", "property": "optical response and colour of a metal", "method": {"name": "r²SCAN", "program": "dft", "known_error": "In our tests on 21 metals, its reflectance near 633 nm missed the measured one by 4 percentage points in the median, but by 19 to 28 in copper, TiN and AuAl₂, and in an earlier test by 38 in VN."}, "notes": ["The spectrum is that of independent particles, without local fields or spin–orbit coupling. The free electrons' damping isn't calculated, but taken as 0.1 eV. The transitions between bands are smeared by 0.1 eV, and their lifetimes, which would smooth peaks and dips, are left out.", "A reflectance is a flat surface's at normal incidence, and the colour is that of its mirror reflection in daylight. They and ε are means over polarisations. The film is free-standing and has that mean ε, and the sunlight is AM1.5G. The sphere is far smaller than the wavelength, and a value for a range is a mean over photon energy. The dip is the lowest clear local minimum from 390 to 750 nm, and its place is only rough.", "r²SCAN misplaces the f levels of La, so the transitions from or to them are unreliable.", "The lowest plasmon is taken as the first energy at which ε₁ rises through zero with an ε₂ under 2, or under 5 if that zero is sharp. The strongest peak of energy loss can lie far higher. Over 8 eV ε₁ often grazes zero, so the plasmon can be many eV wide, and another zero could have counted. Its energy hasn't been tested against measurement."], "values": {"unscreened_plasma_energy_of_free_electrons_eV": 2.13, "least_unscreened_plasma_energy_over_polarisations_eV": 2.03, "polarisation_of_plasmon_and_onset": "none, as they are those of the mean ε", "lowest_plasmon_eV": 13.48, "interband_onset_eV": null, "reflectance_percent": {"450 nm": 59, "550 nm": 63, "633 nm": 57, "650 nm": 56}, "permittivity_at_633_nm": {"ε1": 5.9, "ε2": 29}, "dip_in_reflectance": {"wavelength_nm": 670, "reflectance_percent": 56}, "interband_ε2": {"0.5 eV": 41, "0.75 eV": 41, "1 eV": 63, "1.25 eV": 45, "1.5 eV": 32, "2 eV": 30, "3 eV": 18, "5 eV": 6.0}, "colour_CIELAB": {"L*": 83, "a*": -4, "b*": 2, "C*": 5}, "sunlight_absorbed_by_an_opaque_piece_percent": 39, "daylight_through_a_10_nm_film_percent": 13, "width_of_hyperbolic_range_eV": 0.0, "absorption_of_a_small_sphere_in_water_um2_per_um3": {"400 to 700 nm": 11, "700 to 1350 nm": 3.7}, "mean_interband_ε2_from_800_to_2500_nm": 45}, "structure": {"cell": {"a": 7.426, "c": 4.329}, "sites": [["La", "3f", 0.3994, 0, 0], ["Zn", "1a", 0, 0, 0], ["Ga", "3g", 0.7659, 0, 0.5], ["Ge", "2d", "1/3", "2/3", 0.5]], "relaxed_in": "r²SCAN", "starting_structure": "a calculated one from the Alexandria database"}, "ground_state": {"method": "r²SCAN", "program": "dft", "energy_above_hull_meV_per_atom": 152, "magnetic_order": "none"}, "notes_on_the_results": {"notes": ["The free electrons' plasma energy is 2.13 eV (2.2 across c and 2.0 along c). The mean ε₁ first rises through zero at 0.20 eV, but with an ε₂ of 76 that is too damped to count as a plasmon. The lowest zero that is sharp, or has little loss, is the plasmon at 13.48 eV.", "Up to 8 eV, the mean ε₂ of the transitions between bands has a local peak of 63 at 1.0 eV. It is already over 1 at 0.3 eV, the lowest energy that is looked at, so no onset is given. A clear window, in which it stays under 1 just above the plasmon, is looked for only where the plasmon lies under 5 eV.", "The absorption of a small sphere of it in water has no strong, clear peak between 0.5 and 5 eV, but rises to 83 μm² per μm³ by 5 eV. The sphere's plasmon needs ε₁ near −3.5 and a small ε₂.", "From 1.11 eV to 1.76 eV, ε₁ is negative for one polarisation and positive for another, and that is the widest of several such stretches. But to count as hyperbolic it has to be larger in size than ε₂ in both, and no such range is 0.05 eV wide. Within that stretch it comes nearest at 1.24 eV, where ε is 6.8 + 48i across c and −5.1 + 41i along c."]}, "run_times": {"this_property": ["r²SCAN single point with independent-particle optics (9 atoms, 360 k-points, 152 bands, k·p interpolation between the k-points): 4.0 min on 4 vCPUs (Intel Xeon)."]}}